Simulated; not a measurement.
{"property": "binding energies and charge levels of a defect pair", "host": "litharge-type SnO", "formula": "SnO", "space_group": "P4/nmm", "defect": "a vacancy of O next to an interstitial H", "symbol": "v_O–H_i", "method": "The defects' values and the gaps are calculated by DFT, and not measured. The main ones are the hybrid HSE06's, with r²SCAN's beside them where those were obtained. The program is the DFT code, a plane-wave PAW code, at 420 eV, with one mean-value k-point in each supercell. In every functional the cell is held at r²SCAN's lattice, and the host's sites and the distances between them are r²SCAN's. At each charge r²SCAN relaxed many starts in the small cell (sites, bonds made or broken, spins and random moves), and the best of those in the main cell. HSE06 then relaxed the best few at the charges that might be stable, with further starts where a carrier might settle on one atom. Charged cells have Kumagai and Oba's correction (Phys. Rev. B 89, 195205), by our own code, with the static permittivity. Band edges are the perfect crystal's in the same functional, a hybrid's from a coarse mesh plus r²SCAN's change to a fine one, and they aren't shifted to the measured gap. As a check of the size, r²SCAN's lowest structures were relaxed again in the large cell. There is no spin–orbit coupling, dispersion term or vibrational energy. Each run's spin is collinear and fixed. Open shells with no net spin were tried only on dangling bonds in a covalent crystal, or where some moments had turned over by themselves. Holes on separate anions were mostly tried only with parallel spins, so their net spin is undecided.", "known_error": "Against 60 measured levels of pairs, most of them in Si and none a deep one in an oxide, this method's HSE06 missed by 0.09 eV on average and by at most 0.42, so close levels or spins may be in the wrong order, and 14 of the 60 came out metastable or at or beyond a band's edge. Against 18 measured binding energies HSE06 missed by 0.21 eV on average and by at most 0.74, nearly always binding too strongly. Other functionals' values weren't checked against measurements. Levels in wide-gap oxides and nitrides are probably less sure, since they move with the share of exact exchange. The large cell moved about 95% of r²SCAN's levels and bindings by 0.09 eV or less, though it tends to move a layered host's further. Searching 61 defects again, with three times the random moves, found a lower state in HSE06 for 5 of them, by 0.2 to 0.5 eV, and at 7 of 183 stable charges.", "definitions": "The two parts are nearest neighbours of their kinds of site, and an interstitial lies beside its partner or on an atom beside it. A binding energy is the separate parts' energy less the pair's, so it's positive where they attract. At a fixed charge the parts share it in the cheapest way that their counted states allow, which may leave a hole (h⁺) or an electron (e⁻) to the crystal. At a given Fermi level each has its own stable charge, and electrons come and go at that level. A neutral defect is the lowest of its neutral state and its charged ones with their carriers given to the crystal, at the band's edge or self-trapped. Each charge has the lowest sites, shape and spin that were found for it, so a level may join states on unlike sites. Levels are thermodynamic. Stable charges, structures and unlabelled values are HSE06's. A level at or just beyond an edge is of a localised state, and may lie inside the real gap, above all where HSE06's is too narrow. Another functional's values are for the same charges, from its own valence band, and may lie outside its own gap. They're left out where no such state was obtained in it, or its lowest isn't counted. A state isn't counted if a carrier has over 30% of its weight spread on the far half of the atoms, so shallow, hydrogen-like levels are missing, and such a donor or acceptor shows as charged across the gap. Nor is one in which the host breaks down at an extreme charge, by joining its anions with more holes than the parts bring or by further atoms leaving their sites, though most that have a milder charge's shape do count, as do most pairs with v_O at +2. Such states weren't searched in full. A state's energy is its cell's less the perfect cell's, with its electrons exchanged at the valence band's top and no reservoir for its atoms. Its nearest atoms are in Å from its middle. An atom's moment is the spin in its share of the cell, which can be a neighbour's dangling bond's. A small v is a vacancy.", "band_gap_eV": {"HSE06": 0.61, "r2SCAN": 0.37}, "binding_energies": {"at_fixed_charge": [{"reaction": "v_O(0) + H_i(+1) → v_O–H_i(+1)", "binding_eV": {"HSE06": 1.28, "r2SCAN": 1.38, "r2SCAN_in_the_large_cell": 1.36}}], "by_fermi_level_in_HSE06": [{"fermi_level": "the valence band's top", "reaction": "v_O(+2) + H_i(+1) + 2 e⁻ → v_O–H_i(+1)", "binding_eV": {"HSE06": 0.73}}, {"fermi_level": "mid-gap", "reaction": "v_O(0) + H_i(+1) → v_O–H_i(+1)", "binding_eV": {"HSE06": 1.28}}, {"fermi_level": "the conduction band's bottom", "reaction": "v_O(0) + H_i(+1) → v_O–H_i(+1)", "binding_eV": {"HSE06": 1.28}}], "between_neutral_defects_in_HSE06": {"binding_eV": {"HSE06": 1.28}, "with_their_carriers_in_the_crystal": ["v_O–H_i(+1)", "H_i(+1)"]}}, "stable_charges_in_HSE06": [1], "charge_transition_levels": [], "parts_alone": {"v_O": {"stable_charges_in_HSE06": [2, 0], "charge_transition_levels": [{"transition": "(+2/0)", "above_valence_band_eV": {"HSE06": 0.28, "r2SCAN": 0.05, "r2SCAN_in_the_large_cell": 0.06}, "below_conduction_band_in_HSE06_eV": 0.34}], "levels_of_metastable_charges_between": [{"transition": "(+2/+1)", "above_valence_band_eV": {"HSE06": 0.35, "r2SCAN": 0.09, "r2SCAN_in_the_large_cell": 0.12}, "below_conduction_band_in_HSE06_eV": 0.26}, {"transition": "(+1/0)", "above_valence_band_eV": {"HSE06": 0.2, "r2SCAN": 0.0, "r2SCAN_in_the_large_cell": 0.01}, "below_conduction_band_in_HSE06_eV": 0.41}]}, "H_i": {"stable_charges_in_HSE06": [1], "charge_transition_levels": [], "levels_at_or_just_beyond_an_edge_in_HSE06": [{"transition": "(+1/-1)", "above_valence_band_eV": {"HSE06": 0.71, "r2SCAN": 0.43, "r2SCAN_in_the_large_cell": 0.43}, "below_conduction_band_in_HSE06_eV": -0.1}]}}, "states": [{"method": "HSE06", "charge": 3, "stable_for_fermi_levels_eV": null, "net_spin_μB": 0, "structure": "One O lies between the sites, with 1 H at 0.97 Å and 2 Sn at 2.16 to 2.19 Å. One H lies between the sites, with 1 O at 0.97 Å. A 4-fold site of O is empty, 1.42 Å from the O and 1.94 Å from the H. A 4-fold site of O is empty, 1.41 Å from the O and 1.95 Å from the H. The two empty sites are 2.69 Å apart. Those two atoms are 0.97 Å apart.", "energy_eV": {"HSE06": 552.67}, "of_which_Kumagai_Oba_correction_eV": 0.616}, {"method": "HSE06", "charge": 1, "stable_for_fermi_levels_eV": [0.0, 0.61], "net_spin_μB": 0, "structure": "One H lies on a 4-fold site of O, with 4 Sn at 2.24 to 2.33 Å and 4 O at 2.61 to 2.65 Å.", "energy_eV": {"HSE06": 552.151}, "of_which_Kumagai_Oba_correction_eV": 0.051, "nearest_atoms": ["H 0.02 0.01 0.01", "Sn 1.92 0.00 -1.17", "Sn -0.02 1.96 1.16", "Sn -1.98 -0.01 -1.19", "Sn -0.01 -1.99 1.17", "O -1.84 -1.86 -0.01", "O 1.84 1.89 -0.01", "O -1.87 1.83 -0.01", "O 1.83 -1.87 -0.02"], "next_state_found": {"method": "HSE06", "higher_by_eV": {"HSE06": 0.58}, "net_spin_μB": 0, "structure": "One H lies between the sites, with 1 Sn at 1.77 Å. A 4-fold site of O is empty, 3.25 Å from the H."}}], "search": {"charges_tried": [-1, 0, 1, 2, 3], "r2SCAN_relaxations_in_the_small_cell": 338, "r2SCAN_relaxations_in_the_main_cell": 30, "HSE06_relaxations": 4}, "host_crystal": {"lattice": "relaxed in r²SCAN", "primitive_cell_Å": ["3.8076 0.0000 0.0000", "0.0000 3.8076 0.0000", "0.0000 0.0000 4.9395"], "atoms_Å": ["Sn 0.9519 0.9519 1.1471", "Sn 2.8557 2.8557 3.7924", "O 2.8557 0.9519 0.0000", "O 0.9519 2.8557 0.0000"], "static_permittivity_in_r2SCAN_xx_yy_zz": [20.8, 20.8, 11.6], "supercells": {"small": {"atoms": 72, "nearest_image_Å": 11.3}, "main": {"atoms": 120, "nearest_image_Å": 13, "matrix": [[-1, -2, 2], [2, 1, 2], [-2, 3, 0]], "k_point": [0.23, -0.23, -0.25]}, "large": {"atoms": 240, "nearest_image_Å": 17}}}, "notes_on_the_results": {"notes_with_values_in_HSE06_unless_they_name_another_method": ["v_O–H_i(+1) is simply that atom on the vacancy's site."]}, "run_times": ["search of many r²SCAN relaxations, four at a time, in the small cell, 10 runs (71 to 73 atoms): 911 to 2,063 s each on 16 vCPUs (AMD EPYC, Intel Xeon).", "r²SCAN relaxation, in the main cell, 31 runs: 53 to 402 s each on 8 vCPUs (AMD EPYC).", "HSE06 band edges, in the primitive cell (4 atoms): 7 s on 32 vCPUs (AMD EPYC).", "r²SCAN band edges, in the primitive cell, 2 runs (4 atoms): 6 to 8 s each on 32 vCPUs (AMD EPYC).", "HSE06 relaxation, in the main cell, 5 runs: 6 to 7 s each on one H100.", "r²SCAN relaxation, in the large cell, 3 runs: 5 to 8 s each on one H100."]}